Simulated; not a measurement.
{"formula": "KCO2N3", "space_group": "P2_1/c", "property": "relaxed structure and formation energy", "method": {"name": "r²SCAN", "program": "dft", "known_error": "On compounds other than oxides and halides in our tests, it missed measured formation enthalpies by 0.06 eV per atom and volumes by 1.6% on average. Its competing phases and elements may have used any of our builds. Put on one zero, their energies agreed within 0.13 meV per atom in nine of ten, but about one magnetic run in fifty ended in another state."}, "notes": ["A learned potential took the relaxation's first steps, and DFT finished it. No distortion of lower symmetry was looked for, except any that an order of spins or orbitals brings, so the crystal may be unstable against one.", "The hull is built from a list of measured and predicted phases of these elements, in the same method. Most of those were relaxed by a learned potential and then loosely by DFT, which in a few left the potential's cell as it was.", "A label such as O1 counts that element's sites, in the structure's order.", "The formation energy is relative to bcc K, graphite, O₂ molecules and N₂ molecules.", "Our list of phases has no other structure of this formula, so none was compared.", "The gap in r²SCAN is typically 20 to 30% too narrow, by our tests."], "structure": {"cell": {"a": 6.862, "b": 7.439, "c": 8.533, "beta": 108.72}, "sites": [["K", "4e", 0.1488, 0.1026, 0.3563], ["C", "4e", 0.4353, 0.0607, 0.7923], ["O", "4e", 0.1099, 0.7212, 0.4745], ["O", "4e", 0.4226, 0.6969, 0.0013], ["N", "4e", 0.2586, 0.045, 0.7265], ["N", "4e", 0.2985, 0.7014, 0.5361], ["N", "4e", 0.3635, 0.5647, 0.6429]], "relaxed_in": "r²SCAN", "before_relaxation": {"source": "a calculated one from the Materials Project", "space_group": "P2_1/c", "cell": {"a": 6.971, "b": 7.789, "c": 8.722, "beta": 109}, "sites": [["K", "4e", 0.1475, 0.0953, 0.3494], ["C", "4e", 0.4302, 0.0671, 0.7918], ["O", "4e", 0.1101, 0.7174, 0.4853], ["O", "4e", 0.4186, 0.6967, 0.0068], ["N", "4e", 0.2538, 0.0517, 0.7282], ["N", "4e", 0.2994, 0.7015, 0.5433], ["N", "4e", 0.3701, 0.57, 0.6473]]}}, "values": {"formation_energy_eV_per_atom": -0.32, "energy_above_hull_meV_per_atom": 666, "cohesive_energy_eV_per_atom": 4.39, "band_gap_eV": 3.72, "gap_is_direct": true, "least_direct_gap_eV": 3.72, "density_g_per_cm3": 2.01, "volume_Å3_per_atom": 14.73, "magnetic_order": "none", "dimensions_of_bonding": 3, "is_polar": false, "nearest_neighbours_Å": {"C–N": 1.17, "O–N": 1.24, "K–N": 2.87}, "neighbours": {"K": "4 N (1 at 2.87, 1 at 2.96 and 2 at 3.03 Å) and 5 O at 2.89 to 3.05 Å [1 more N at 3.36 Å]", "C": "2 N at 1.17 and 1.31 Å (174° apart)", "O1": "1 N at 1.24 Å and 3 K (1 at 2.93, 1 at 2.95 and 1 at 3.05 Å)", "O2": "1 N at 1.24 Å and 2 K at 2.89 and 2.92 Å", "N1": "1 C at 1.17 Å and 3 K (1 at 2.87 and 2 at 3.03 Å)", "N2": "2 O at 1.24 Å and 1 N at 1.34 Å", "N3": "1 C at 1.31 Å, 1 N at 1.34 Å (C–N–N 112°) and 1 K at 2.96 Å"}, "shortest_distances_of_other_pairs_Å": {"K–C": 3.34, "K–K": 3.97}, "lowest_mixture_of_other_formulas": [{"formula": "N2", "space_group": "Pa-3", "share_of_atoms": 0.429, "formation_energy_eV_per_atom": -0.016, "structure_is_from": "the Materials Project"}, {"formula": "K2C2O5", "space_group": "P2_1", "share_of_atoms": 0.321, "formation_energy_eV_per_atom": -1.768, "structure_is_from": "our own calculations"}, {"formula": "K2CO3", "space_group": "P2_1/c", "share_of_atoms": 0.214, "formation_energy_eV_per_atom": -1.914, "structure_is_from": "the Materials Project"}, {"formula": "C", "share_of_atoms": 0.036}], "energy_above_that_mixture_meV_per_atom": 666}, "notes_on_the_results": {"notes": ["No moments survive from a start with parallel spins.", "The band gap is direct, at Γ."]}, "run_times": {"relaxation_and_ground_state": ["The learned potential PET-MAD, first guess at the structure, which DFT may not use (28 atoms): 14 s on 4 vCPUs (Intel Xeon).", "r²SCAN single point (28 atoms, 24 k-points, spin-polarised): 24 s on 4 vCPUs (Intel Xeon Platinum 8488C).", "r²SCAN single point (28 atoms, 96 k-points): 7 s on 16 vCPUs (AMD EPYC).", "r²SCAN relaxation (28 atoms, 24 k-points, 10 steps): 37 s on 4 vCPUs (Intel Xeon 6975P-C).", "r²SCAN single point with band energies (28 atoms, 24 k-points, bands at 84 k-points): 11 s on 16 vCPUs (AMD EPYC).", "r²SCAN single point with band energies (28 atoms, 24 k-points, bands at 5 k-points): 12 s on 4 vCPUs (Intel Xeon 6975P-C).", "Together these used 11 vCPU-minutes."]}}